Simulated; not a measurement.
{"formula": "RbMnBr2F", "space_group": "P4/mmm", "property": "relaxed structure and formation energy", "method": {"name": "r²SCAN+U+rVV10 (U = 1.7 eV on Mn)", "program": "dft", "known_error": "On oxides and halides with a U in our tests, it missed measured formation enthalpies by 0.03 eV per atom and volumes by 2% on average. Its competing phases and elements may have used any of our builds. Put on one zero, their energies agreed within 0.13 meV per atom in nine of ten, but about one magnetic run in fifty ended in another state."}, "notes": ["A learned potential took the relaxation's first steps, and DFT finished it. No distortion of lower symmetry was looked for, except any that an order of spins or orbitals brings, so the crystal may be unstable against one.", "The hull is built from a list of measured and predicted phases of these elements, in the same method. Most of those were relaxed by a learned potential and then loosely by DFT, which in a few left the potential's cell as it was.", "The energies of the metals with a U, and of O₂, F₂ and Cl₂, each have a shift that is fitted to measured formation enthalpies.", "In our tests on fluorides of Cr and Co, the method favoured the metal's higher valence by about 0.2 eV per metal atom, which bears on the energy above the hull.", "The formation energy is relative to bcc Rb, Mn's fitted energy, solid Br₂ and F₂'s fitted energy.", "Our list of phases has no other structure of this formula, so none was compared.", "Its gap is called direct or indirect in the zone of the magnetic cell, which is twice as large as the crystal's primitive cell and folds its bands.", "In our tests on five chlorides and bromides, the gap in r²SCAN with a U was up to 1.5 eV too narrow. We have tested no fluoride, whose gap may be several eV too narrow.", "r²SCAN+U+rVV10 can choose the wrong magnetic order, or give one to a crystal that really has none."], "values": {"formation_energy_eV_per_atom": -2.051, "energy_above_hull_meV_per_atom": 25, "band_gap_eV": 4.24, "gap_is_direct": false, "least_direct_gap_eV": 4.42, "density_g_per_cm3": 4.27, "volume_Å3_per_atom": 24.83, "magnetic_order": "antiferromagnetic", "kind_of_order_is_decided_in_this_method": true, "net_moment_μB_per_formula_unit": 0.0, "dimensions_of_bonding": 3, "is_polar": false, "nearest_neighbours_Å": {"Mn–F": 2.04, "Mn–Br": 2.76, "Rb–Br": 3.43}, "neighbours": {"Rb": "8 Br at 3.43 Å [RbBr₈ cube]", "Mn": "2 F at 2.04 Å (180° apart) and 4 Br at 2.76 Å [MnF₂Br₄ octahedron]", "Br": "2 Mn at 2.76 Å (180° apart) and 4 Rb at 3.43 Å", "F": "2 Mn at 2.04 Å (180° apart)"}, "lowest_mixture_of_other_formulas": [{"formula": "Rb4MnBr6", "space_group": "R-3c", "share_of_atoms": 0.367, "formation_energy_eV_per_atom": -1.812, "structure_is_by_analogy": true}, {"formula": "RbMnBr3", "space_group": "Pnma", "share_of_atoms": 0.333, "formation_energy_eV_per_atom": -1.585, "structure_is_by_analogy": true}, {"formula": "MnF2", "space_group": "Pbcn", "share_of_atoms": 0.3, "formation_energy_eV_per_atom": -2.944, "structure_is_from": "the Materials Project"}], "energy_above_that_mixture_meV_per_atom": 25}, "structure": {"cell": {"a": 5.514, "c": 4.084}, "sites": [["Rb", "1a", 0, 0, 0], ["Mn", "1d", 0.5, 0.5, 0.5], ["Br", "2e", 0, 0.5, 0.5], ["F", "1c", 0.5, 0.5, 0]], "relaxed_in": "r²SCAN+U+rVV10 (U = 1.7 eV on Mn)", "before_relaxation": {"source": "a calculated one from the Alexandria database", "space_group": "P4/mmm", "cell": {"a": 5.617, "c": 4.174}, "sites": [["Rb", "1a", 0, 0, 0], ["Mn", "1d", 0.5, 0.5, 0.5], ["Br", "2e", 0, 0.5, 0.5], ["F", "1c", 0.5, 0.5, 0]]}}, "notes_on_the_results": {"notes": ["Through its 4 Br and 2 F, Mn shares corners with 6 Mn (Mn–F/Br–Mn 180°). That count leaves out Rb.", "The MnF₂ in the mixture lies 3 meV per atom below its usual form, which is in space group P4_2/mnm (COD 9007535).", "Occupations of the d shells' natural orbitals, out of 1 for each spin, with U = 1.7 eV on Mn: Mn, majority 1.00 × 3, 0.99, 0.98 and minority 0.09, 0.08, 0.03 × 2, 0.02."]}, "run_times": {"relaxation_and_ground_state": ["The learned potential PET-OMat, first guess at the structure, which DFT may not use (5 atoms): 7 s on 4 vCPUs (AMD EPYC).", "r²SCAN+U+rVV10 single point, 12 runs (spin-polarised): from 8 s (5 atoms, 54 k-points, light settings) to 23 s (10 atoms, 192 k-points) on 4 vCPUs (Intel Xeon), summing to 2.5 min.", "r²SCAN+U+rVV10 relaxation (5 atoms, 72 k-points, spin-polarised, 5 steps): 16 s on 4 vCPUs (Intel Xeon).", "r²SCAN+U+rVV10 single point with band energies, 2 runs (10 atoms, 192 k-points, spin-polarised): 10 s (bands at 35 k-points) and 17 s (bands at 17 k-points) on 16 vCPUs (Intel Xeon).", "Together these used 19 vCPU-minutes."]}}